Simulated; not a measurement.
{"formula": "MgHfRhPd", "space_group": "F-43m", "property": "plasma frequency and Fermi velocity", "method": {"name": "r²SCAN", "program": "The DFT code and BoltzTraP2 26.3.1", "known_error": "In our tests on 28 metals, its plasma frequencies missed the measured ones by 13% in the median and were mostly too high, most of all in the magnets Fe and FeSn, at 1.7 and 2.6 times the measured."}, "notes": ["BoltzTraP2 interpolated the bands from 256 irreducible k-points. The sums over the Fermi surface are at 300 K, without spin–orbit coupling. The plasma frequency is Drude's, unscreened. All electrons are taken to have one mean free path λ, which isn't calculated. Correlations that make electrons heavier are left out."], "values": {"plasma_frequency_eV": 5.67, "rms_fermi_velocity_1e5_m_per_s": 6.44, "resistivity_times_mean_free_path_1e-16_ohm_m2": 10.1}, "structure": {"cell": {"a": 6.405}, "sites": [["Mg", "4a", 0, 0, 0], ["Hf", "4b", 0.5, 0.5, 0.5], ["Rh", "4c", 0.25, 0.25, 0.25], ["Pd", "4d", 0.75, 0.75, 0.75]], "relaxed_in": "r²SCAN", "starting_structure": "a calculated one from the Alexandria database"}, "ground_state": {"method": "r²SCAN", "program": "dft", "energy_above_hull_meV_per_atom": 55, "magnetic_order": "none"}, "notes_on_the_results": {"notes": ["On their own k-mesh, these sums have 0.49 states per eV and atom at the Fermi level."]}, "run_times": {"this_property": ["r²SCAN single point with band energies, 5 runs (4 atoms, 9×9×9 k-mesh): from 4 s (bands at 47 k-points) to 12 s (bands at 320 k-points) on 4 vCPUs (AMD EPYC), summing to 40 s.", "BoltzTraP2, band interpolation and Boltzmann transport, 3 runs (4 atoms, 3 bands): from 7 s (256 irreducible k-points) to 9 s (120 irreducible k-points) on 4 vCPUs (AMD EPYC), summing to 24 s.", "Together these used 4.3 vCPU-minutes."]}}